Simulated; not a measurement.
{"step": "Al(N(CH3)2)3Cl* → Al(N(CH3)2)3* + Cl*", "face": "CoAl(110)", "about": "Part of a network of reactions for the thermal atomic layer deposition of CoAl on itself. The slab was cut from the crystal at rev-vdW-DF2's lattice (a = 2.839 Å), and is 6.2 Å thick, with its lowest 50% of atoms held and Al and Co outermost. It's the face that NiAl and RhAl have lowest in rev-vdW-DF2, and its surface energy is 5% above that of CoAl's own lowest, (210), at the middle of the film's range of chemical potentials. In rev-vdW-DF2's tests of this slab with Cl, CO and an adatom, a finer k-mesh than the energies' moved an energy of adsorption by up to 0.02 eV (0.8%), a wider cell (where the site was the same) by 0.006 eV (0.3%), and more held layers by 0.04 eV (1.9%), where the percentages are of those energies' mean size. The clean slab has no moment in rev-vdW-DF2, but r²SCAN+rVV10 has a magnetic state that is 41 meV an atom lower, which isn't used.", "method": "Plane-wave PAW DFT in our DFT code. rev-vdW-DF2 made the structures and vibrations, from starts that learned potentials proposed, and r²SCAN+rVV10, optB88-vdW and RPBE are single points on those structures. optB88-vdW is close kin to rev-vdW-DF2, so their agreement shows little, and RPBE has no dispersion, so it binds large fragments too weakly. A star marks what is adsorbed. Each fragment is alone in its cell on a clean face, where a film that grows is crowded and rough. Energies are electronic, with no zero-point energy unless they say so. The slab is Al56Co56, with its lowest 56 atoms held, in a cell of 1.60 nm² by 25 Å, with a dipole correction. Its k-mesh is 2×2 shifted for structures and 2×2 shifted for energies, which are extrapolated from a Gaussian smearing of 0.2 eV. Each energy had a search for lower electronic states. rev-vdW-DF2's also tested for a magnet, and the other methods have spin only where it found one. Wavenumbers are with the slab held still, so by the reduced mass the stretch of a bond to one of its atoms is too low, by up to about half where that atom is much the lighter. Reactants and products are each at their lowest found, and apart, from runs that aren't among those timed here. For a metal complex that any cycle doses, a whole silane, H2, O2, O3 and N2O, that is only among the forms in which it lands from the gas. Atoms count as bonded within 1.22 times the sum of their covalent radii plus 0.1 Å, and hollows of different stacking aren't told apart.", "search": "The learned potential PET-MAD began 18 scans and 40 guesses with the bonds half made, and refined the lowest, which it also tried at 24 other places. Another learned potential climbed from 32 copies of the lowest tops. DFT tried 3 of the lowest paths, and a lower one may exist. Moves between sites and conformers are taken to be faster than the step. One calculator jumped between all these structures, which is the likely cause of any warning on its trajectory's energy.", "known_errors": ["Against 15 barriers of small molecules on Ru, Rh, Ir and NiAl, derived from measurements (three are those of functionals that match molecular beams, one of them RPBE), the mean absolute error was 0.41 eV (46% of the mean size) in rev-vdW-DF2, 0.50 (55%) in r²SCAN+rVV10, 0.35 (39%) in optB88-vdW and 0.16 (18%) in RPBE. On average rev-vdW-DF2 put the 7 from the gas 0.56 eV (77%) too low, the 5 splittings on the surface 0.29 eV (31%) too low and the 3 recombinations 0.28 eV (22%) too high. In rev-vdW-DF2, 29 differences between them of over 0.2 eV (0.87 on average) were 58% off, and 86% had the right sign. So rev-vdW-DF2 missed our pass mark (0.2 eV and 25%, with differences under 50% off and 85% right in sign). RPBE met it. Trends between faces are barely tested. No measured case had a halogen, a precursor or a large ligand, or was on Mo or a silicide.", "In all 26 whole reactions that were checked against tabulated enthalpies (of metal halides, carbonyls and RuO₄), all four methods put the way from the gaseous precursor to the film too far uphill, by a mean 1.6 to 1.9 eV a molecule (47% to 57% of the mean size). Their spread doesn't show this error, and how it's shared among the steps is unknown.", "A random 162 steps were searched again on PET-MAD alone, about three times as hard and from another seed. In rev-vdW-DF2 its top was over 0.1 eV lower (about 14% of a typical barrier) in 24, and that much higher in 11. Only 10 of the lower ones were converged saddles that lead to the products, and those were at most 0.5 eV lower.", "As a test of the program alone, VASP made r²SCAN+rVV10 single points on the same structures for 1099 steps of smaller fragments without spin. Its barriers differed from our DFT code's by a mean 0.004 eV (0.6% of their mean size), and by at most 0.03."], "outcome": "The top is a saddle that was converged on DFT's forces, with a negative curvature along its mode. DFT relaxations from its two sides gave the structures before and after it. Those could stop at 0.05 eV/Å, so either may be a shelf and no true minimum.", "top_above_the_reactants_eV": {"rev-vdW-DF2": 0.48, "r²SCAN+rVV10": 0.43, "optB88-vdW": 0.54, "RPBE": 0.22, "range": "0.32 eV, 77% of their mean size (0.11 eV without RPBE)"}, "reaction_energy_eV": {"rev-vdW-DF2": -0.56, "r²SCAN+rVV10": -0.4, "optB88-vdW": -0.56, "RPBE": -0.93, "range": "0.53 eV, 87% of their mean size (0.16 eV without RPBE)", "signs": "agree"}, "rates": {"about": "By transition-state theory, at kT/h over the highest in free energy of the top and the two sides, with no tunnelling, diffusion or count of equivalent paths. Where two fragments meet, a constant is per site, and is to be multiplied by both coverages. The adsorbate's atoms vibrate harmonically on a rigid slab, with imaginary modes and those under 50 cm⁻¹ raised to that, which understates the entropy of what is loosely bound.", "°C": [200, 300, 400], "forward": {"rev-vdW-DF2_zero_point_change_to_the_top_eV": -0.05, "rev-vdW-DF2_prefactor_over_the_top_at_300_°C_per_s": "1.7e+13", "log10_rate_constant_per_s": {"rev-vdW-DF2": [8.6, 9.5, 10.1], "r²SCAN+rVV10": [9.1, 9.9, 10.4], "optB88-vdW": [8.0, 8.9, 9.6], "RPBE": [11.3, 11.7, 12.0], "range": [3.3, 2.8, 2.4], "range_without_RPBE": [1.1, 1.0, 0.8]}}, "backward": {"rev-vdW-DF2_zero_point_change_to_the_top_eV": 0.05, "rev-vdW-DF2_prefactor_over_the_top_at_300_°C_per_s": "1.1e+12", "log10_rate_constant_per_s": {"rev-vdW-DF2": [0.4, 2.4, 3.8], "r²SCAN+rVV10": [2.6, 4.3, 5.4], "optB88-vdW": [-0.2, 1.9, 3.4], "RPBE": [-0.8, 1.4, 3.0], "range": [3.4, 2.9, 2.4], "range_without_RPBE": [2.8, 2.4, 2.0]}}}, "in_rev-vdW-DF2": {"apart": {"Al(N(CH3)2)3Cl*": "Al to 1 Al; N to 1 Al; N to 1 Co (×2)", "Al(N(CH3)2)3*": "Al to 2 Al and 1 Co; N to 1 Al (×2)", "Cl*": "Cl to 1 Al and 2 Co"}, "along_the_path": {"before": {"eV_against_the_top_on_the_structures_mesh": -0.12, "parting_Al1–Cl29_Å": 2.22, "bonded": "N to 1 Co (×2); Cl to 1 Al"}, "top": {"eV_against_the_top_on_the_structures_mesh": 0.0, "parting_Al1–Cl29_Å": 2.44, "bonded": "Al to 1 Al; N to 1 Co (×2); Cl to 1 Al and 2 Co"}, "after": {"eV_against_the_top_on_the_structures_mesh": -0.44, "parting_Al1–Cl29_Å": 4.1, "bonded": "Al to 1 Al and 2 Co; N to 1 Co (×2); Cl to 1 Al and 2 Co"}}, "at_the_top": {"bonds_to_the_slab_Å": {"Al1–Al(s)": [3.07], "N15–Co(s)": [2.13], "N24–Co(s)": [2.09], "Cl29–Al(s)": [2.48], "Cl29–Co(s)": [2.6, 2.63]}, "own_bonds_Å": {"Al1–N6": 1.82, "C2–N6": 1.45, "N6–C7": 1.46, "Al1–N15": 1.91, "C11–N15": 1.49, "N15–C16": 1.48, "Al1–N24": 1.91, "C20–N24": 1.49, "N24–C25": 1.49, "Al1–Cl29": 2.44}, "bader_charge_e": -0.59, "bader_charges_e": {"Al1": 2.4, "C2": 0.36, "N6": -1.38, "C7": 0.35, "C11": 0.27, "N15": -1.28, "C16": 0.29, "C20": 0.27, "N24": -1.27, "C25": 0.27, "Cl29": -0.79}, "work_function_eV": {"clean": 5.01, "with_it": 4.14}, "d_band_centre_of_the_bonded_atoms_when_clean_eV": -0.72, "largest_move_of_a_slab_atom_Å": 0.3, "wavenumbers_cm-1": "6i 47 63 66 76 83 103 122 153 165 178 185 205 206 218 226 238 240 249 263 289 305 333 346 359 376 385 391 464 487 542 613 618 879 884 971 984 990 1055 1056 1062 1080 1081 1085 1122 1123 1126 1142 1182 1186 1250 1370 1378 1393 1396 1401 1406 1413 1416 1422 1424 1429 1431 1436 1439 1446 1450 1455 1471 2839 2848 2858 2860 2862 2869 2875 2878 2921 2926 2931 2933 2954 2966 3009 3012 3024 3027", "structure_Å": "Al1 0.00 0.00 2.69; C2 0.46 0.46 5.55; H3 0.38 1.51 5.24; H4 1.47 0.31 5.98; H5 -0.27 0.31 6.37; N6 0.19 -0.45 4.45; C7 0.21 -1.82 4.94; H8 -0.02 -2.54 4.15; H9 1.20 -2.09 5.36; H10 -0.53 -1.96 5.75; C11 2.21 1.65 2.75; H12 2.74 0.72 2.47; H13 2.78 2.50 2.34; H14 2.22 1.72 3.85; N15 0.82 1.66 2.23; C16 0.20 2.88 2.80; H17 0.20 2.85 3.91; H18 0.78 3.77 2.51; H19 -0.83 3.03 2.45; C20 -2.65 0.80 2.84; H21 -2.43 1.81 2.48; H22 -3.72 0.62 2.65; H23 -2.50 0.76 3.94; N24 -1.82 -0.23 2.17; C25 -2.32 -1.52 2.71; H26 -3.35 -1.71 2.34; H27 -2.34 -1.49 3.82; H28 -1.69 -2.36 2.40; Cl29 1.36 -1.88 1.92; Al(s) 0.59 -0.83 -0.20; Co(s) 0.69 1.58 0.10; Co(s) -1.73 -0.12 0.08; Co(s) 2.92 -1.76 -0.16; Co(s) 0.68 -3.34 -0.16"}}, "notes": ["Whatever has over nine atoms other than H is in a wider cell than the rest. Each energy is taken against its own cell's clean slab."], "run_times": ["a search for a fragment's poses with the learned potential PET-MAD (141 atoms): 1,099 s on 16 vCPUs (Intel Xeon).", "a search for a step's saddles with the learned potential PET-MAD (141 atoms): 1,597 s on 16 vCPUs (AMD EPYC).", "rev-vdW-DF2 search for a saddle and its ends in our DFT code, with the learned potential PET-MAD choosing the steps, 2 runs (141 atoms): 195 to 4,065 s each on 16 vCPUs (AMD EPYC, Intel Xeon).", "rev-vdW-DF2 relaxation of a slab in our DFT code (112 atoms): 90 s on 16 vCPUs (AMD EPYC).", "rev-vdW-DF2 single point on a slab in our DFT code, with a search for lower electronic states, 3 runs (112 to 141 atoms): 39 to 1,826 s each on 16 vCPUs (AMD EPYC, Intel Xeon).", "r²SCAN+rVV10 single point on a slab in our DFT code, with a search for lower electronic states, 2 runs (112 to 141 atoms): 217 to 229 s each on 16 vCPUs (AMD EPYC).", "optB88-vdW single point on a slab in our DFT code, with a search for lower electronic states, 2 runs (112 to 141 atoms): 59 to 61 s each on 16 vCPUs (AMD EPYC).", "RPBE single point on a slab in our DFT code, with a search for lower electronic states, 2 runs (112 to 141 atoms): 32 to 37 s each on 16 vCPUs (AMD EPYC).", "searches for saddles and their ends with a learned potential, and not DFT (141 atoms): 26 s on one shared H100.", "rev-vdW-DF2 force constants of an adsorbate by finite differences in our DFT code, 5 runs (141 atoms): 705 to 3,553 s each on 16 vCPUs (AMD EPYC, Intel Xeon)."]}